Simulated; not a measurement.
{"formula": "LaMg4Pd", "space_group": "Pmma", "property": "electric field gradients and quadrupole couplings", "method": {"name": "r²SCAN", "program": "our DFT code", "known_error": "In our tests on 74 crystals, 83 quadrupole couplings of various elements lay typically 10% from the measured ones, and within 25% four times in five, though small ones can be far off."}, "notes": ["The gradients are for atoms at rest. Vzz is the tensor's principal value of largest size. A coupling is the size of eQVzz/h, for the isotope's tabulated quadrupole moment Q (Stone, IAEA, INDC(NDS)-0833, 2021). A site's number counts its element's sites in the structure's order.", "The gradient at Pd is what is left of large parts that cancel. In our repeats of gradients over 0.3 × 10²¹ V/m² that passed our other checks, our DFT code's and VASP's sizes differed by over a quarter at 3 of 36 sites of Pd and 12 of 55 of Pt."], "caution": "Some of these results are doubtful; see the notes after them.", "structure": {"cell": {"a": 8.763, "b": 4.301, "c": 7.567}, "sites": [["La", "2e", 0.25, 0, 0.4032], ["Mg", "2a", 0, 0, 0], ["Mg", "2f", 0.25, 0.5, 0.0416], ["Mg", "4j", 0.0613, 0.5, 0.7033], ["Pd", "2e", 0.25, 0, 0.797]], "relaxed_in": "r²SCAN", "starting_structure": "a calculated one from the Alexandria database"}, "values": {"sites": {"La": {"Vzz_1e21_V_per_m2": 3.99, "asymmetry": 0.8, "Vzz_axis": "along a", "isotope": "139La", "quadrupole_coupling_size_MHz": 19.9, "highest_NQR_line_MHz": 3.97}, "Mg1": {"Vzz_1e21_V_per_m2": -2.03, "asymmetry": 0.27, "isotope": "25Mg", "quadrupole_coupling_size_MHz": 9.76, "highest_NQR_line_MHz": 2.89}, "Mg2": {"Vzz_1e21_V_per_m2": 0.58, "asymmetry": 0.09, "isotope": "25Mg", "quadrupole_coupling_size_MHz": 2.78, "highest_NQR_line_MHz": 0.831}, "Mg3": {"Vzz_1e21_V_per_m2": 0.83, "asymmetry": 0.53, "isotope": "25Mg", "quadrupole_coupling_size_MHz": 4.01, "highest_NQR_line_MHz": 1.15}, "Pd": {"Vzz_1e21_V_per_m2": 5.85, "asymmetry": 0.76, "isotope": "105Pd", "quadrupole_coupling_size_MHz": 93.4, "highest_NQR_line_MHz": 25.7}}}, "ground_state": {"method": "r²SCAN", "program": "our DFT code", "energy_above_hull_meV_per_atom": 14, "magnetic_order": "none"}, "notes_on_the_results": {"notes": ["At Mg1, Mg2, Mg3 and Pd, a coarser mesh of k-points may change the gradient by up to a quarter, or by 0.04 × 10²¹ V/m² where it is small.", "Where the asymmetry is near 1, Vzz's sign and axis say little."]}, "run_times": {"this_property": ["Our DFT code, r²SCAN single point with electric field gradients, 2 runs (12 atoms): 9 s (320 k-points) and 15 s (660 k-points) on 16 vCPUs (AMD EPYC)."]}}